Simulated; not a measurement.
{"formula": "YIr3B2", "space_group": "P6/mmm", "property": "shifts of the vibrations at Γ with pressure", "method": {"name": "harmonic modes at Γ, from force constants by perturbation theory in r²SCAN, in cells with 2% less and more volume, with the shape and atoms relaxed", "program": "The DFT code, with our own scripts for the modes and their slopes", "known_error": "In our only test on a metal, Sb, the slope was nearly twice the measured one, while in 14 insulators without moments, half of 62 measured slopes, all under 10 cm⁻¹ per GPa, were met within 0.4."}, "notes": ["A Grüneisen parameter is −d ln ν/d ln V, and a slope is that times the frequency over the bulk modulus, both at zero pressure and 0 K.", "In our tests, two codes' Grüneisen parameters differed by up to 0.15 for lines above 170 cm⁻¹, and mostly by up to 0.4 for those from 90 to 150, and none under 90 was compared. For a line near 90 cm⁻¹ that pressure softens fast, they were −5.9 and −4.4.", "In our tests on 20 non-magnetic metals in r²SCAN, 1.5 times the k-points along each axis changed the highest line's Grüneisen parameter by 3% or less in 18, and by 10 and 14% in the other two.", "The k-points can move a metal's low modes far: in our tests a denser mesh raised one by half in one metal, and made a large imaginary one real in another.", "The values leave out spin–orbit coupling."], "caution": "Some of these results are doubtful; see the notes after them.", "values": {"highest_mode_slope_cm-1_per_GPa": 5.4, "highest_mode_gruneisen_parameter": 2.2, "least_gruneisen_parameter_of_modes_from_50_cm-1": -0.4, "modes": [{"frequency_cm-1": 57, "symmetry": "B1u", "allowed_in": "neither Raman nor infrared", "gruneisen_parameter": -0.4, "slope_cm-1_per_GPa": -0.1, "kinetic_energy_and_motion": "Ir 100%"}, {"frequency_cm-1": 83, "symmetry": "E2u", "allowed_in": "neither Raman nor infrared", "gruneisen_parameter": 4.5, "slope_cm-1_per_GPa": 1.4, "kinetic_energy_and_motion": "Ir 100%"}, {"frequency_cm-1": 125, "symmetry": "E1u", "allowed_in": "infrared", "gruneisen_parameter": 3.3, "slope_cm-1_per_GPa": 1.6, "kinetic_energy_and_motion": "Y 86%"}, {"frequency_cm-1": 131, "symmetry": "A2u", "allowed_in": "infrared", "gruneisen_parameter": 1.8, "slope_cm-1_per_GPa": 0.9, "kinetic_energy_and_motion": "Y 87%"}, {"frequency_cm-1": 145, "symmetry": "E1u", "allowed_in": "infrared", "gruneisen_parameter": 3.3, "slope_cm-1_per_GPa": 1.8, "kinetic_energy_and_motion": "Ir 66%, B 34%"}, {"frequency_cm-1": 246, "symmetry": "B2u", "allowed_in": "neither Raman nor infrared", "gruneisen_parameter": 2.03, "slope_cm-1_per_GPa": 1.9, "kinetic_energy_and_motion": "Ir 100%"}, {"frequency_cm-1": 250, "symmetry": "E1u", "allowed_in": "infrared", "gruneisen_parameter": 5.35, "slope_cm-1_per_GPa": 5.1, "kinetic_energy_and_motion": "B 63%, Ir 36%; stretches Ir–B"}, {"frequency_cm-1": 482, "symmetry": "A2u", "allowed_in": "infrared", "gruneisen_parameter": 3.48, "slope_cm-1_per_GPa": 6.4, "kinetic_energy_and_motion": "B 96%; stretches Ir–B"}, {"frequency_cm-1": 537, "symmetry": "E2g", "allowed_in": "Raman", "gruneisen_parameter": 1.73, "slope_cm-1_per_GPa": 3.5, "kinetic_energy_and_motion": "B 100%; stretches Ir–B"}, {"frequency_cm-1": 639, "symmetry": "B1g", "allowed_in": "neither Raman nor infrared", "gruneisen_parameter": 2.2, "slope_cm-1_per_GPa": 5.4, "kinetic_energy_and_motion": "B 100%; stretches Ir–B"}], "bulk_modulus_GPa": 262, "percent_change_of_axes_for_1_percent_of_volume": {"a": 0.3, "c": 0.41}}, "structure": {"cell": {"a": 5.444, "c": 3.125}, "sites": [["Y", "1a", 0, 0, 0], ["Ir", "3g", 0.5, 0, 0.5], ["B", "2c", "1/3", "2/3", 0]], "relaxed_in": "r²SCAN", "starting_structure": "a measured one from the Crystallography Open Database"}, "ground_state": {"method": "r²SCAN", "program": "dft", "energy_above_hull_meV_per_atom": 13, "magnetic_order": "none"}, "notes_on_the_results": {"notes": ["If it's really a metal, free electrons largely hide the infrared lines.", "A separate calculation of its harmonic spectrum, by frozen waves, found no imaginary mode at its own wavevectors.", "The remaining notes are on the crystal's structure and ground state.", "The crystal's relaxation began in space group C2/m with 6 atoms in the primitive cell, and ended within 0.03 Å of the higher symmetry of space group P6/mmm."]}, "run_times": {"this_property": ["r²SCAN relaxation in a fixed cell, 8 runs (6 atoms, 1,080 k-points): from 5 s (1 step) to 13 s (2 steps) on 16 vCPUs, summing to 72 s.", "r²SCAN DFPT Γ-point phonons with their ground state, 3 runs (6 atoms, 1,080 k-points): 4.4 to 5.8 min each on 16 vCPUs, summing to 15 min.", "Together these used 4.3 vCPU-hours."]}}